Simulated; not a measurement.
{"formula": "Ti4Co2Al5", "space_group": "P2/m", "property": "orbital make-up of the electronic states", "method": {"name": "r²SCAN, with Löwdin's projections of the states", "program": "our DFT code", "known_error": "In our tests on 61 crystals, our DFT code and VASP agreed within 0.05 eV on a centre and 1 point on a share nine times in ten, but another choice of orbitals often changes a share by 10 to 60% of itself, and typically moves a centre by 0.1 eV, or by 0.3 for an early metal's d and 0.7 for a metal's p."}, "notes": ["Our DFT code projects the states on free atoms' orbitals, made orthogonal by Löwdin's method, and our own script averages over energy, so counts and shares are approximate.", "A shell's centre is the mean energy of the middle 80% of its filled states, over all its element's atoms, and its marks are the means around their 10% and 90% points. Its count includes its share of the bonds, so a formally empty shell has one too.", "Energies are from the Fermi level, and states are counted down to −12 eV, or −17 for Ti 3d and Al 3p. A shell may have gaps between its marks, so its centre is a mean and needn't be a level. Weight in a distant band can pull a mark far out, and the centre too.", "Densities of states are of both spins, and are converged to about 5%, except beside narrow peaks and in dips. Those at the Fermi level are averaged over about 0.1 eV, so beside a steep edge they take in its tail.", "The rest of the states lies in shells that aren't named, such as most elements' outer s, or in no orbital, as between the atoms. Most metals' empty p shells aren't projected on, so their neighbours' counts and shares take in part of that weight.", "The remaining notes are on the crystal's structure and ground state.", "r²SCAN puts the magnetic metals Cr, Fe and Co too low in energy beside many of their compounds, so one that has been made can seem unstable, most of all where that element is among its competing phases.", "r²SCAN can give a metal moments that are too large, or that the real one lacks, and can choose the wrong order."], "structure": {"cell": {"a": 6.807, "b": 2.952, "c": 8.4, "beta": 94.61}, "sites": [["Ti", "2m", 0.2851, 0, 0.562], ["Ti", "2m", 0.3175, 0, 0.1434], ["Co", "2n", 0.4221, 0.5, 0.3602], ["Al", "1b", 0, 0.5, 0], ["Al", "2n", 0.0425, 0.5, 0.3279], ["Al", "2n", 0.3364, 0.5, 0.8557]], "relaxed_in": "r²SCAN", "starting_structure": "a calculated one from the Open Quantum Materials Database"}, "values": {"filled_shells": {"Ti 3d": {"electrons_per_atom": 3.0, "centre_eV": -1.93, "lower_mark_eV": -4.3, "upper_mark_eV": -0.4}, "Co 3d": {"electrons_per_atom": 7.9, "centre_eV": -2.34, "lower_mark_eV": -3.6, "upper_mark_eV": -1.1}, "Al 3p": {"electrons_per_atom": 2.4, "centre_eV": -3.07, "lower_mark_eV": -6.8, "upper_mark_eV": -0.7}}, "states_at_the_fermi_level_per_eV_per_atom": 0.37, "mean_states_per_eV_per_atom_in_ranges_from_the_fermi_level": {"−1.5 to 0 eV": 0.73, "−0.3 to 0 eV": 0.49, "0 to 0.3 eV": 0.4, "0 to 1.5 eV": 0.77}, "shares_at_the_fermi_level_percent": {"Ti 3d": 55, "Al 3p": 20, "Co 3d": 17, "the rest": 8}, "states_at_the_fermi_level_per_eV_per_atom_of_its_element": {"Ti 3d": 0.56, "Co 3d": 0.34, "Al 3p": 0.16}}, "ground_state": {"method": "r²SCAN", "program": "our DFT code", "energy_above_hull_meV_per_atom": 106, "magnetic_order": "antiferromagnetic"}, "notes_on_the_results": {"notes": ["Within 1.5 eV of the Fermi level the density of states, per eV and atom and averaged over about 0.1 eV, is highest (1.55) at the upper end of that range. Within 1.5 eV of the Fermi level it is lowest (0.36) at +0.05 eV."]}, "run_times": {"this_property": ["Our DFT code, r²SCAN single point with density of states (22 atoms, 192 k-points, 924-point k-mesh for the density of states, spin-polarised): 81 s on 16 vCPUs (AMD EPYC)."]}}